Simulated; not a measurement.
{"formula": "MgMoO4", "space_group": "C2/m", "property": "orbital make-up of the electronic states", "method": {"name": "r²SCAN, with Löwdin's projections of the states", "program": "our DFT code", "known_error": "In our tests on 61 crystals, our DFT code and VASP agreed within 0.05 eV on a centre and 1 point on a share nine times in ten, but another choice of orbitals often changes a share by 10 to 60% of itself, and typically moves a centre by 0.1 eV, or by 0.3 for an early metal's d and 0.7 for a metal's p."}, "notes": ["Our DFT code projects the states on free atoms' orbitals, made orthogonal by Löwdin's method, and our own script averages over energy, so counts and shares are approximate.", "A shell's centre is the mean energy of the middle 80% of its filled states, over all its element's atoms, and its marks are the means around their 10% and 90% points. Its count includes its share of the bonds, so a formally empty shell has one too.", "What a shell has below the lowest energy that is counted, as in the 2s bands of N, O and F, is left out, so its count can be short.", "Energies are from the valence-band top, and states are counted down to −12 eV. A shell may have gaps between its marks, so its centre is a mean and needn't be a level. Weight in a distant band can pull a mark far out, and the centre too.", "The shares of the highest filled and the lowest empty state are means over any states that are degenerate with them. Those within 0.3 eV can differ, since a flatter band nearby can outweigh that state.", "The rest of the states lies in shells that aren't named, such as most elements' outer s, or in no orbital, as between the atoms. Most metals' empty p shells aren't projected on, so their neighbours' counts and shares take in part of that weight.", "The remaining notes are on the crystal's structure and ground state.", "In a wide-gap oxide of Ti, V, Nb, Ta, Mo or W, the gap in r²SCAN is typically 0 to 15% below the measured edge of absorption, by our tests."], "structure": {"cell": {"a": 10.289, "b": 9.277, "c": 7.041, "beta": 107.12}, "sites": [["Mg", "4g", 0, 0.1792, 0], ["Mg", "4i", 0.2009, 0, 0.3578], ["Mo", "4h", 0, 0.2497, 0.5], ["Mo", "4i", 0.2698, 0, 0.905], ["O", "4i", 0.1407, 0, 0.0392], ["O", "4i", 0.1996, 0, 0.6453], ["O", "8j", 0.0417, 0.1527, 0.3037], ["O", "8j", 0.1343, 0.3441, 0.0282], ["O", "8j", 0.1419, 0.3555, 0.6084]], "relaxed_in": "r²SCAN", "starting_structure": "a measured one from the Crystallography Open Database"}, "values": {"filled_shells": {"Mo 4d": {"electrons_per_atom": 3.4, "centre_eV": -3.75, "lower_mark_eV": -4.7, "upper_mark_eV": -2.6}, "O 2p": {"electrons_per_atom": 4.9, "centre_eV": -2.1, "lower_mark_eV": -4.3, "upper_mark_eV": -0.4}}, "shares_within_0.3_eV_of_the_valence_band_top_percent": {"O 2p": 98, "the rest": 2}, "shares_within_0.3_eV_of_the_conduction_band_bottom_percent": {"Mo 4d": 56, "O 2p": 36, "the rest": 8}, "shares_of_the_highest_filled_state_percent": {"O 2p": 98, "the rest": 1}, "shares_of_the_lowest_empty_state_percent": {"Mo 4d": 58, "O 2p": 35, "the rest": 7}}, "ground_state": {"method": "r²SCAN", "program": "our DFT code", "energy_above_hull_meV_per_atom": 0, "magnetic_order": "none"}, "run_times": {"this_property": ["Our DFT code, r²SCAN single point with density of states (24 atoms, 4×4×4 k-mesh, 9×9×9 k-mesh for the density of states): 25 s on 16 vCPUs (AMD EPYC)."]}}